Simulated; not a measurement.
{"formula": "CaMgPuO6", "space_group": "P-31c", "property": "effective masses", "method": {"name": "r²SCAN without spin–orbit coupling or phonons, as the bare bands' conductivity masses, averaged over each edge's carriers at 300 K", "program": "The DFT code and BoltzTraP2 26.3.1"}, "notes": ["A carrier's mass is the harmonic mean over directions.", "The distance to the next band is the least at one k-point, among the states within 0.1 eV of the edge.", "A density-of-states mass gives the effective density of states at 300 K, and can lie under the conductivity mass where a band isn't parabolic.", "Values are capped at 50 mₑ. A heavier mass is only rough, and the interpolation's noise can make it far too light.", "In reality an actinide's 5f bands are much changed by spin–orbit coupling and by correlation, which are left out, so the figures for any edge that is made of them are only a rough guide.", "The remaining notes are on the crystal's structure and ground state.", "The ground state's two gaps alone don't show whether spin–orbit coupling has inverted the bands.", "Where empty 5f levels set the gap, that in r²SCAN can be far narrower than a hybrid functional's, and we haven't tested it against measurement.", "With spin–orbit coupling a gap in r²SCAN is usually too narrow, unless the bands are inverted, so it needn't be nearer the real one than the gap without."], "caution": "Some of these results are doubtful; see the notes after them.", "values": {"electron_mass_mₑ": "over 50", "electron_masses_by_direction_mₑ": {"in the ab plane": "over 50", "along c": "over 50"}, "electron_density_of_states_mass_mₑ": 25, "effective_density_of_conduction_states_at_300_K_per_cm3": 3.2e+21, "conduction_bottom_at": "Γ", "distance_to_the_next_conduction_band_eV": 0.0, "hole_mass_mₑ": 4.6, "hole_masses_by_direction_mₑ": {"in the ab plane": 6.5, "along c": 2.9}, "hole_density_of_states_mass_mₑ": 4.5, "effective_density_of_valence_states_at_300_K_per_cm3": 2.4e+20, "valence_top_at": "Γ", "distance_to_the_next_valence_band_eV": 0.06}, "structure": {"cell": {"a": 5.35, "c": 9.784}, "sites": [["Ca", "2b", 0, 0, 0], ["Mg", "2c", "1/3", "2/3", 0.25], ["Pu", "2d", "2/3", "1/3", 0.25], ["O", "12i", 0.0165, 0.3696, 0.6415]], "relaxed_in": "r²SCAN", "starting_structure": "a calculated one from the Alexandria database"}, "ground_state": {"method": "r²SCAN", "program": "dft", "energy_above_hull_meV_per_atom": 163, "magnetic_order": "none"}, "notes_on_the_results": {"notes": ["Electrons, whose edge lies at Γ: 70 mₑ in the ab plane and 95 along c, with a harmonic mean of 77. Their density-of-states mass, with all bands and valleys, is 25.2 mₑ. At the edge's own wavevector, the next band lies 0.04 eV higher. Among the states within 0.1 eV of the edge, that vertical distance falls to zero.", "The gap of these bands, 0.54 eV, is well under HSE06's with spin–orbit coupling, 1.85, so their edges may be other states than the real ones, or have other shapes."], "on_the_method": {"known_error": "We have no test on bands as narrow as its electrons' and holes', whose masses depend strongly on the functional, and whose real carriers often hop as small polarons."}}, "run_times": {"this_property": ["r²SCAN single point with band energies, 5 runs (18 atoms, 144 k-points): from 6 s (bands at 40 k-points) to 38 s (bands at 320 k-points) on 16 vCPUs (Intel Xeon), summing to 1.7 min.", "BoltzTraP2, band interpolation and Boltzmann transport (18 atoms, 8 bands, 146 irreducible k-points): 9 s on 4 vCPUs (AMD EPYC).", "Together these used 28 vCPU-minutes."]}}